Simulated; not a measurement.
{"material": "amorphous SiO₂/largely crystalline HfO₂ with an oxide layer of 75% La and 25% Dy", "family": "dipole layers between amorphous silica and largely crystalline hafnia", "design": {"dopant": "La", "codopant": "Dy", "share": 25}, "added_cations_1e14_per_cm2": {"Dy": 1.81, "La": 5.44}, "method": "Learned potentials made this structure. NEP89 quenched the two films, and PET-MAD relaxed them, and then, with every mass set to 25 u, melted the middle of the stack at 5000 K, held it at 3200 K for 4.5 ps, cooled it to 1400 K in 9 ps and then to 100 K, and relaxed it. r²SCAN in our DFT code at 500 eV (PAW, Γ point, dipole correction) then relaxed it for up to 12 steps, towards 0.12 eV/Å. Atoms tagged 0 stayed where the potentials put them, and those tagged 2 moved as one body. The undoped stacks' and crystalline oxides' values were calculated beforehand in our DFT code, with the same PAW files. A threshold shift is the vacuum step of a blank, which is the same stack with a layer of HfO₂, less this stack's. The learned potential is poor for open 4f shells, so it melted Y in place of Dy, and only the DFT relaxation tells the two apart. There Dy is trivalent, with its 4f electrons held in the core, so their levels are left out of the gap.", "check_against_measurements": "This method missed its check: for six elements, differences between mean shifts were 0.32 V off, where 0.25 was allowed and predicting no change gives 0.44. That supports a large change's direction, and not its size. The other quantities are unchecked. Measured with Dy alone, in other stacks: about −0.25 V from a 1 nm cap, of which an unknown share reached the interface (Van Elshocht et al., Journal of Vacuum Science and Technology B 27, 209, 2009).", "limits": "There is no silicon channel, gate metal or fixed charge, and the layer was put at the interface by hand. The potentials have no explicit long-range electrostatics. PET-MAD's energies favour large dipoles more than r²SCAN's do, so it probably exaggerates differences between layers. The slab's free faces can set its gap. The melt's height is fixed by an assumed volume for each oxide, which the added thickness mostly repeats.", "note": "This is one small glass. Its step scatters from glass to glass by 0.6 to 1.2 V, depending on the layer, so only the mean of many is a prediction. A state's shares are as our DFT code divides it among the atoms, and another division would give other shares.", "caution": "Some of these results are doubtful; see the notes after them.", "zero_of_the_shifts": "The blank only adds HfO₂ to HfO₂, which should shift nothing, yet its vacuum step lies 0.26 ± 0.05 V from that of the stack with no layer, for an unknown cause. So the zero of these shifts is unsure by about that much, and those from the blank were mostly more negative than the measured ones.", "threshold_shift_of_all_cells_V": {"mean": -0.62, "standard_error": 0.06, "cells": 127, "mean_from_the_stack_with_no_layer": -0.359}, "r2SCAN": {"vacuum_step_hafnia_less_silica_eV": -1.079, "slab_gap_eV": 4.511, "highest_filled_state_shares": {"O": 0.95, "Si": 0.0, "Hf": 0.04, "La": 0.01, "Dy": 0.0}, "lowest_empty_state_shares": {"O": 0.55, "Si": 0.04, "Hf": 0.08, "La": 0.29, "Dy": 0.05}, "threshold_shift_V": -0.92, "largest_force_left_eV_per_angstrom": 0.08, "dopants": {"Dy": {"effective_coordination_number": 5.43, "oxygen_bond_angstrom": 2.23, "share_of_its_oxygens_on_Si": 0.45, "share_of_its_oxygens_on_Hf": 0.45}, "La": {"effective_coordination_number": 4.81, "oxygen_bond_angstrom": 2.382, "share_of_its_oxygens_on_Si": 0.39, "share_of_its_oxygens_on_Hf": 0.57}}, "Si_O_Si_bridges": 43, "oxygens_on_one_Si": 10, "O_O_bonds": 0}, "HSE06_on_that_structure": {"vacuum_step_hafnia_less_silica_eV": -1.143, "slab_gap_eV": 5.548}, "structure_from_the_learned_potentials": {"cell_angstrom": [10.5, 10.5, 29.0], "elements": "O O O O Si O O Si O O O Si O O Si O O Si O O O O O O O O O O Si O Si O Si O O Si O Si O O O O Si O Si O O Si O O Si Si Si O O Si O O O O O Si Si O Si Si O Si Si Si O O O O O O O O O O O Hf Hf O Hf Hf O O O O O O O O O O O O O Hf O Hf O Hf O O O Hf O O O O Hf O O O O O Hf O Hf O Hf Hf Hf Hf Hf Hf Hf Hf O O O Hf Hf O O Hf O O O Hf O Hf O O O O La O Dy La La O O La La O O O O Dy La O", "tags": "10111101010011110011001101001001100010001001010101010111000000010100100111211111222121211122212122222212121112221111221211211111212212222222111211111111111111111111", "positions_angstrom": [[1.306, 1.914, 9.66], [8.316, 8.392, 5.192], [6.071, 3.44, 10.219], [2.239, 1.259, 12.073], [1.971, 2.472, 11.054], [7.539, 4.918, 11.541], [6.318, 6.711, 5.014], [4.511, 3.489, 9.859], [1.421, 1.264, 5.268], [6.286, 0.534, 10.169], [6.534, 1.057, 5.693], [5.37, 5.598, 5.706], [3.932, 9.917, 9.912], [4.28, 4.951, 9.199], [8.829, 8.918, 11.261], [0.76, 3.283, 11.728], [9.181, 1.003, 5.334], [1.27, 0.757, 8.565], [8.189, 10.241, 11.959], [7.821, 2.192, 11.626], [0.269, 9.429, 5.469], [5.67, 9.144, 5.501], [1.554, 6.915, 13.09], [3.285, 7.533, 8.742], [2.613, 5.385, 7.309], [8.047, 7.569, 11.68], [7.86, 4.992, 7.87], [8.038, 2.604, 7.051], [3.958, 3.978, 15.26], [3.978, 0.631, 5.469], [2.709, 4.539, 5.925], [9.386, 6.04, 9.99], [2.749, 8.826, 9.633], [3.137, 3.019, 6.222], [5.168, 0.045, 7.766], [8.206, 8.943, 8.093], [1.452, 9.72, 9.143], [0.126, 0.5, 5.851], [1.202, 4.577, 5.332], [2.591, 0.856, 7.638], [3.305, 3.417, 10.958], [9.595, 8.329, 7.514], [6.825, 8.054, 5.775], [5.133, 5.108, 15.236], [2.78, 1.459, 6.137], [4.337, 2.044, 9.136], [8.992, 4.563, 5.53], [8.679, 6.078, 11.521], [10.44, 6.802, 5.54], [5.81, 0.73, 12.782], [10.389, 5.257, 6.013], [1.411, 8.349, 12.368], [3.793, 6.082, 8.149], [10.384, 8.881, 11.84], [8.851, 3.606, 9.65], [6.924, 0.786, 11.665], [3.939, 5.173, 5.037], [8.042, 10.459, 7.527], [7.034, 8.044, 7.404], [0.086, 0.824, 7.464], [4.993, 6.322, 7.106], [9.786, 8.22, 5.899], [7.77, 4.099, 6.52], [8.498, 9.044, 9.673], [9.235, 4.966, 8.74], [4.93, 0.526, 9.268], [6.305, 4.276, 5.862], [5.329, 0.082, 6.143], [7.602, 3.521, 10.713], [7.97, 1.132, 6.416], [10.423, 5.112, 7.648], [2.317, 8.158, 11.021], [2.106, 1.992, 18.195], [1.811, 0.11, 19.902], [5.723, 7.041, 23.932], [2.285, 8.276, 18.967], [7.115, 3.578, 20.007], [7.167, 0.046, 20.058], [4.655, 10.495, 20.204], [2.218, 5.458, 18.736], [8.486, 1.79, 22.17], [1.766, 8.787, 23.558], [4.352, 0.038, 22.459], [4.814, 2.003, 18.195], [9.599, 3.54, 22.459], [6.078, 5.356, 19.87], [5.764, 5.284, 21.976], [1.858, 3.48, 20.166], [8.138, 7.305, 16.517], [10.137, 6.999, 20.189], [8.165, 7.036, 23.984], [2.913, 0.037, 23.983], [3.237, 5.288, 22.171], [5.975, 7.697, 14.952], [0.472, 7.04, 23.93], [9.943, 5.134, 18.166], [5.723, 3.537, 23.934], [0.515, 8.786, 21.973], [2.914, 3.537, 23.986], [1.765, 5.287, 23.558], [8.164, 0.037, 23.982], [7.018, 8.786, 23.56], [5.035, 8.513, 18.063], [1.766, 1.785, 23.558], [4.655, 7.061, 20.285], [0.514, 5.288, 21.972], [9.814, 0.12, 20.282], [0.664, 8.941, 19.869], [4.765, 5.205, 18.357], [3.236, 1.789, 22.17], [8.488, 8.787, 22.169], [8.485, 5.288, 22.168], [8.651, 7.075, 18.483], [9.922, 1.858, 18.163], [2.834, 4.561, 14.22], [3.16, 7.279, 16.401], [8.164, 3.539, 23.986], [5.764, 1.779, 21.976], [3.576, 6.917, 18.277], [0.513, 1.779, 21.974], [3.377, 3.611, 18.718], [7.279, 7.068, 20.103], [7.016, 1.786, 23.56], [6.036, 8.772, 19.902], [6.456, 8.898, 16.452], [0.594, 5.115, 19.854], [8.565, 0.067, 18.512], [8.441, 3.602, 18.417], [4.351, 3.539, 22.462], [5.99, 1.789, 19.882], [2.914, 7.037, 23.984], [5.764, 8.785, 21.976], [1.585, 1.232, 14.988], [9.602, 0.038, 22.457], [7.016, 5.287, 23.56], [3.236, 8.788, 22.169], [0.473, 3.539, 23.928], [4.351, 7.039, 22.459], [5.724, 0.039, 23.932], [0.472, 0.038, 23.93], [7.377, 1.783, 18.339], [0.73, 1.798, 19.808], [4.613, 3.495, 20.363], [9.602, 7.038, 22.457], [5.057, 10.363, 16.012], [7.833, 3.509, 16.426], [3.111, 3.851, 16.647], [7.442, 8.803, 18.372], [0.864, 2.884, 16.343], [7.424, 5.408, 18.259], [0.858, 4.84, 13.182], [0.147, 1.304, 13.249], [3.734, 0.6, 13.876], [2.122, 9.374, 13.386], [7.756, 10.497, 16.475], [7.408, 5.599, 15.335], [3.767, 6.987, 14.402], [9.934, 8.906, 18.299], [9.799, 3.521, 20.261], [4.661, 2.547, 14.969], [9.489, 5.821, 12.862], [6.325, 1.763, 16.364], [3.379, 10.461, 18.143], [10.348, 3.275, 14.358]]}, "structure_after_r2SCAN": {"cell_angstrom": [10.5, 10.5, 29.0], "elements": "O O O O Si O O Si O O O Si O O Si O O Si O O O O O O O O O O Si O Si O Si O O Si O Si O O O O Si O Si O O Si O O Si Si Si O O Si O O O O O Si Si O Si Si O Si Si Si O O O O O O O O O O O Hf Hf O Hf Hf O O O O O O O O O O O O O Hf O Hf O Hf O O O Hf O O O O Hf O O O O O Hf O Hf O Hf Hf Hf Hf Hf Hf Hf Hf O O O Hf Hf O O Hf O O O Hf O Hf O O O O La O Dy La La O O La La O O O O Dy La O", "tags": "10111101010011110011001101001001100010001001010101010111000000010100100111211111222121211122212122222212121112221111221211211111212212222222111211111111111111111111", "positions_angstrom": [[1.318, 1.918, 9.645], [8.316, 8.392, 5.192], [6.076, 3.377, 10.056], [2.214, 1.264, 12.051], [1.965, 2.49, 11.044], [7.413, 4.919, 11.41], [6.318, 6.711, 5.014], [4.494, 3.467, 9.822], [1.421, 1.264, 5.268], [6.219, 0.512, 10.192], [6.534, 1.057, 5.693], [5.37, 5.598, 5.706], [3.895, 9.886, 9.898], [4.266, 4.943, 9.192], [8.706, 8.911, 11.25], [0.733, 3.303, 11.658], [9.181, 1.003, 5.334], [1.27, 0.757, 8.565], [8.095, 10.231, 11.973], [7.749, 2.197, 11.6], [0.269, 9.429, 5.469], [5.67, 9.144, 5.501], [1.36, 6.889, 13.009], [3.269, 7.522, 8.745], [2.613, 5.385, 7.309], [7.89, 7.567, 11.616], [7.86, 4.992, 7.87], [8.038, 2.604, 7.051], [3.699, 3.995, 15.196], [3.978, 0.631, 5.469], [2.709, 4.539, 5.925], [9.34, 6.047, 9.992], [2.704, 8.81, 9.624], [3.137, 3.019, 6.222], [5.168, 0.045, 7.766], [8.206, 8.943, 8.093], [1.423, 9.714, 9.122], [0.126, 0.5, 5.851], [1.202, 4.577, 5.332], [2.591, 0.856, 7.638], [3.319, 3.41, 10.955], [9.595, 8.329, 7.514], [6.825, 8.054, 5.775], [4.871, 5.128, 15.187], [2.78, 1.459, 6.137], [4.273, 2.014, 9.127], [8.992, 4.563, 5.53], [8.541, 6.081, 11.482], [10.44, 6.802, 5.54], [5.751, 0.763, 12.813], [10.389, 5.257, 6.013], [1.272, 8.33, 12.313], [3.793, 6.082, 8.149], [10.261, 8.86, 11.788], [8.869, 3.594, 9.634], [6.85, 0.8, 11.68], [3.939, 5.173, 5.037], [8.042, 10.459, 7.527], [7.034, 8.044, 7.404], [0.086, 0.824, 7.464], [4.993, 6.322, 7.106], [9.786, 8.22, 5.899], [7.77, 4.099, 6.52], [8.442, 9.068, 9.666], [9.235, 4.966, 8.74], [4.884, 0.509, 9.266], [6.305, 4.276, 5.862], [5.329, 0.082, 6.143], [7.571, 3.499, 10.638], [7.97, 1.132, 6.416], [10.423, 5.112, 7.648], [2.233, 8.155, 11.005], [1.829, 2.053, 18.141], [1.526, 0.177, 19.842], [5.432, 7.114, 23.853], [2.002, 8.368, 18.86], [6.825, 3.664, 19.934], [6.883, 0.115, 20.001], [4.374, 10.57, 20.124], [1.945, 5.537, 18.684], [8.194, 1.862, 22.09], [1.474, 8.859, 23.479], [4.06, 0.111, 22.38], [4.552, 2.081, 18.109], [9.308, 3.612, 22.38], [5.788, 5.435, 19.789], [5.472, 5.357, 21.897], [1.568, 3.551, 20.091], [7.875, 7.408, 16.46], [9.854, 7.072, 20.107], [7.873, 7.108, 23.905], [2.622, 0.11, 23.904], [2.945, 5.361, 22.092], [5.693, 7.774, 14.894], [0.181, 7.112, 23.851], [9.676, 5.188, 18.089], [5.432, 3.61, 23.855], [0.224, 8.858, 21.894], [2.622, 3.61, 23.907], [1.473, 5.36, 23.479], [7.873, 0.11, 23.903], [6.726, 8.859, 23.48], [4.757, 8.569, 17.983], [1.474, 1.858, 23.479], [4.363, 7.134, 20.206], [0.222, 5.361, 21.893], [9.528, 0.19, 20.208], [0.39, 9.01, 19.79], [4.483, 5.279, 18.271], [2.945, 1.861, 22.091], [8.196, 8.859, 22.09], [8.193, 5.361, 22.089], [8.373, 7.159, 18.429], [9.649, 1.911, 18.083], [2.6, 4.562, 14.132], [2.861, 7.317, 16.318], [7.873, 3.612, 23.907], [5.472, 1.852, 21.897], [3.284, 6.991, 18.188], [0.222, 1.851, 21.895], [3.093, 3.688, 18.645], [6.994, 7.136, 20.036], [6.725, 1.858, 23.481], [5.739, 8.845, 19.832], [6.195, 8.956, 16.399], [0.315, 5.183, 19.775], [8.284, 0.136, 18.464], [8.17, 3.675, 18.372], [4.059, 3.611, 22.383], [5.703, 1.859, 19.808], [2.622, 7.11, 23.905], [5.473, 8.858, 21.897], [1.453, 1.208, 14.98], [9.31, 0.111, 22.378], [6.725, 5.36, 23.481], [2.945, 8.86, 22.09], [0.182, 3.612, 23.849], [4.06, 7.112, 22.38], [5.432, 0.111, 23.853], [0.181, 0.11, 23.851], [7.113, 1.857, 18.294], [0.45, 1.862, 19.737], [4.323, 3.568, 20.282], [9.31, 7.111, 22.378], [4.784, 10.428, 15.988], [7.606, 3.553, 16.359], [2.831, 3.885, 16.571], [7.159, 8.876, 18.321], [0.596, 2.875, 16.272], [7.149, 5.485, 18.167], [0.639, 4.803, 13.134], [0.103, 1.196, 13.192], [3.631, 0.566, 13.89], [1.93, 9.371, 13.345], [7.473, 10.566, 16.424], [7.142, 5.638, 15.347], [3.524, 6.994, 14.328], [9.65, 8.982, 18.231], [9.508, 3.588, 20.181], [4.425, 2.575, 14.912], [9.27, 5.818, 12.865], [6.082, 1.834, 16.321], [3.107, 10.53, 18.06], [10.157, 3.166, 14.238]]}, "notes_on_the_results": {"known_limit": "Where our DFT code holds a lanthanide's 4f shell in the core, it uses pslibrary's PAW files with an added f projector. That projector was set by agreement with VASP, so a repeat in VASP isn't wholly independent. "}, "run_times": ["melt and quench of 2 cells with the learned potential PET-MAD, 64 runs (164 atoms): 2,838 to 6,521 s each on 4 vCPUs (AMD EPYC, Intel Xeon).", "r²SCAN relaxation in our DFT code, 127 runs (164 atoms): 148 to 838 s each on 16 vCPUs (AMD EPYC, Intel Xeon).", "HSE06 single point in our DFT code, 4 runs (164 atoms): 502 to 893 s each on 16 vCPUs (AMD EPYC, Intel Xeon)."]}